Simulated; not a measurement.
{"formula": "InGaP2", "space_group": "R3m", "property": "Seebeck coefficient against doping and temperature", "of": {"carriers": "holes"}, "method": {"name": "Boltzmann equation at a constant relaxation time, on r²SCAN's bands with spin–orbit coupling", "program": "The DFT code and BoltzTraP2 26.3.1"}, "notes": ["BoltzTraP2 interpolated the bands from 258 k-points that symmetry leaves distinct, and misses further points near the edges by about 1 meV.", "Each mass is that of one parabolic band with as many holes and the same conductivity or Seebeck coefficient.", "The values without an axis are for grains of all orientations side by side.", "While one sign of carrier conducts, the coefficient depends on how the relaxation time changes with energy, and not on its length. The second set of values has scattering in proportion to the density of states, which in doped crystals missed measurements by more, nearly always falling short, and sometimes had the wrong sign.", "Doping only moves the Fermi level in the static crystal's bands, which is crude at 10²¹ per cm³. Phonon drag and polarons are left out, and whether the crystal can be so doped or so heated isn't calculated."], "caution": "Some of these results are doubtful; see the notes after them.", "values": {"net_doping_per_cm3": [1e+18, 1e+19, 1e+20, 1e+21], "seebeck_coefficient_microvolt_per_K": {"300 K": [472, 284, 126, 45], "600 K": [590, 394, 210, 83], "900 K": [652, 460, 269, 116]}, "seebeck_coefficient_with_scattering_by_density_of_states_microvolt_per_K": {"300 K": [354, 180, 75, 20], "600 K": [494, 301, 136, 40], "900 K": [475, 370, 188, 64]}, "seebeck_coefficient_by_axis_microvolt_per_K": {"a": {"300 K": [470, 283, 125, 42], "600 K": [586, 389, 205, 79], "900 K": [645, 453, 262, 111]}, "c": {"300 K": [482, 292, 136, 55], "600 K": [616, 420, 238, 99], "900 K": [685, 493, 302, 133]}}, "conductivity_over_relaxation_time_1e18_per_ohm_m_s": {"300 K": [0.06, 0.58, 5.7, 47], "600 K": [0.055, 0.55, 5.4, 47], "900 K": [0.052, 0.52, 5.1, 46]}, "conductivity_over_relaxation_time_by_axis_1e18_per_ohm_m_s": {"a": {"300 K": [0.078, 0.76, 7.4, 56], "600 K": [0.071, 0.71, 6.8, 55], "900 K": [0.065, 0.65, 6.3, 54]}, "c": {"300 K": [0.022, 0.22, 2.3, 31], "600 K": [0.024, 0.24, 2.4, 30], "900 K": [0.026, 0.26, 2.6, 30]}}, "undoped_seebeck_coefficient_microvolt_per_K": {"600 K": -502, "900 K": -315}, "undoped_seebeck_coefficient_with_scattering_by_density_of_states_microvolt_per_K": {"600 K": -879, "900 K": -583}, "undoped_seebeck_coefficient_by_axis_microvolt_per_K": {"a": {"600 K": -481, "900 K": -319}, "c": {"600 K": -595, "900 K": -296}}, "undoped_conductivity_over_relaxation_time_1e18_per_ohm_m_s": {"600 K": 0.00012, "900 K": 0.0072}, "undoped_conductivity_over_relaxation_time_by_axis_1e18_per_ohm_m_s": {"a": {"600 K": 0.00015, "900 K": 0.0089}, "c": {"600 K": 6.6e-05, "900 K": 0.0037}}, "undoped_carriers_of_each_sign_per_cm3": {"600 K": 470000000000000.0, "900 K": 3.2e+16}, "fermi_level_below_the_valence_band_top_eV": {"300 K": [-0.06, 0.0, 0.09, 0.32], "600 K": [-0.2, -0.08, 0.06, 0.3], "900 K": [-0.37, -0.19, 0.0, 0.28]}, "conductivity_mass_in_electron_masses": {"300 K": [0.47, 0.48, 0.5, 0.59], "600 K": [0.51, 0.51, 0.53, 0.6], "900 K": [0.54, 0.54, 0.55, 0.62]}, "seebeck_mass_in_electron_masses": {"300 K": [0.85, 0.9, 1.0, 1.5], "600 K": [1.1, 1.1, 1.1, 1.5], "900 K": [1.2, 1.2, 1.2, 1.4]}, "highest_power_factor_over_relaxation_time_1e10_W_per_m_K2_s": {"300 K": 9.6, "600 K": 32, "900 K": 61}, "doping_at_that_power_factor_per_cm3": {"300 K": 1e+21, "600 K": 9e+20, "900 K": 1e+21}, "seebeck_coefficient_at_that_power_factor_microvolt_per_K": {"300 K": 46, "600 K": 86, "900 K": 118}, "with_a_coefficient_of_at_least_100_microvolt_per_K": {"highest_power_factor_over_relaxation_time_1e10_W_per_m_K2_s": {"300 K": 9.1, "600 K": 32}, "doping_at_that_power_factor_per_cm3": {"300 K": 1e+20, "600 K": 7e+20}, "seebeck_coefficient_at_that_power_factor_microvolt_per_K": {"300 K": 115, "600 K": 100}}, "gap_of_these_bands_eV": 1.06}, "structure": {"cell": {"a": 4.014, "c": 19.761}, "sites": [["In", "3a", 0, 0, 0], ["Ga", "3a", 0, 0, 0.4997], ["P", "3a", 0, 0, 0.1293], ["P", "3a", 0, 0, 0.6187]], "relaxed_in": "r²SCAN", "starting_structure": "a calculated one from the Materials Project"}, "ground_state": {"method": "r²SCAN", "program": "dft", "energy_above_hull_meV_per_atom": 42, "magnetic_order": "none"}, "notes_on_the_results": {"notes": ["The bands have a gap of 1.06 eV, against a gap of 1.09 eV without spin–orbit coupling.", "Within 0.3 eV of their top, the valence bands have maxima at Γ (one valley), at Γ (one valley, 0.05 eV lower) and at Γ (one valley, 0.25 eV lower).", "The undoped values hang on the gap, and the coefficient above all on the assumption that electrons and holes have the same relaxation time. At 600 and 900 K they hold only for a perfect crystal, since a real one's defects can outnumber so few carriers. At 600 K the coefficient can be tens of μV/K off, since the sums count no state over 18 kT from the Fermi level. At 300 K the gap is too wide for the sums to give them.", "The highest power factor is sought among the dopings of 10¹⁷ to 10²¹ per cm³ that give the coefficient the carriers' own sign, and leave the Fermi level within 0.5 eV of the gap. At 300 and 600 K its coefficient is under 100 μV/K in size, so the carriers' own conduction of heat would leave a poor thermoelectric.", "The remaining notes are on the crystal's structure and ground state.", "Another structure of this formula, one from Alexandria in space group I-42d, lies 30 meV per atom below the crystal.", "At its size, the gap in r²SCAN is typically 20 to 40% too narrow, by our tests, and can be under half the real one."], "on_the_method": {"known_error": "In our only tests with gaps over 1 eV in r²SCAN, on three oxides and TiCoSb, whose gaps reach 2.2 eV, it fell short of all 14 measured coefficients, typically by a third."}}, "run_times": {"this_property": ["r²SCAN+SOC single point with band energies, 2 runs (4 atoms, 108 k-points): 9 s (bands at 16 k-points) and 16 s (bands at 58 k-points) on 4 vCPUs (AMD EPYC).", "r²SCAN+SOC single point with band energies, 2 runs (4 atoms, 108 k-points): 9 s (bands at 121 k-points) and 12 s (bands at 95 k-points) on 16 vCPUs (AMD EPYC).", "BoltzTraP2, band interpolation and Boltzmann transport (4 atoms, 12 bands, 258 irreducible k-points): 25 s on 4 vCPUs (AMD EPYC).", "BoltzTraP2, band interpolation and search for valleys (4 atoms, 12 bands, 258 irreducible k-points): 22 s on 4 vCPUs (AMD EPYC).", "Together these used 10 vCPU-minutes."]}}